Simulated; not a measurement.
{"formula": "KSbTe2S6", "space_group": "R3", "property": "band gap", "method": {"name": "HSE06, without phonons or spin–orbit coupling, but for the values that name the coupling", "program": "dft", "known_error": "In our tests on 150 semiconductors to which it gave 1 to 4 eV, HSE06 missed the measured gap by 0.3 eV on average, and was up to about 1 eV too narrow in ionic ones."}, "notes": ["HSE06's band edges were sought on its k-mesh, at points where the ground state's bands lie at or near their edges, and where its own levels pointed to a narrower gap. So a place that symmetry doesn't fix is usually taken from those bands, and is only rough.", "The change that spin–orbit coupling makes to the gap is from HSE06 made self-consistent with it.", "In our tests on 16 gaps under 4 eV, HSE06 with the coupling was 0.2 eV narrower than measured on average, and it can be 1 eV narrower in an ionic crystal.", "Coordinates of k are in the reciprocal axes of the conventional cell."], "values": {"band_gap_eV": 1.62, "gap_type": "indirect", "valence_top_at": "Γ", "conduction_bottom_at": "near k = (0, 0.14, 0.5)", "least_direct_gap_eV": 1.69, "least_direct_gap_at": "Γ", "band_gap_with_spin_orbit_eV": 1.46, "least_direct_gap_with_spin_orbit_eV": 1.52}, "structure": {"cell": {"a": 6.855, "c": 21.112}, "sites": [["K", "3a", 0, 0, 0], ["Sb", "3a", 0, 0, 0.4704], ["Te", "3a", 0, 0, 0.26], ["Te", "3a", 0, 0, 0.7893], ["S", "9b", 0.0043, 0.4313, 0.0604], ["S", "9b", 0.0287, 0.691, 0.8835]], "relaxed_in": "r²SCAN+rVV10", "starting_structure": "a calculated one from the Alexandria database"}, "ground_state": {"method": "r²SCAN+rVV10", "program": "dft", "energy_above_hull_meV_per_atom": 59, "band_gap_eV": 1.25, "band_gap_with_spin_orbit_eV": 1.1, "magnetic_order": "none"}, "notes_on_the_results": {"notes": ["At their nearest, the two edges' k-points lie 0.21 Å⁻¹ apart."]}, "run_times": {"this_property": ["HSE06 single point with band energies, 2 runs (10 atoms): 26 s (16 k-points, bands at 3 k-points) and 39 s (4×4×4 k-mesh, bands at 2 k-points) on 16 vCPUs (Intel Xeon).", "HSE06+SOC single point with band energies (10 atoms, 16 k-points, bands at 3 k-points): 3.0 min on 16 vCPUs (Intel Xeon).", "Together these used 65 vCPU-minutes."]}}